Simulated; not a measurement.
{"formula": "BiFe(BO3)2", "space_group": "R-3", "property": "electric field gradients and quadrupole couplings", "method": {"name": "r²SCAN+U (U = 2.5 eV on Fe)", "program": "dft", "known_error": "In our tests on 74 crystals, none a known magnet or with a U, 83 quadrupole couplings lay typically 10% from the measured ones, but small ones can be far off, and in four salts with nearly degenerate d orbitals Fe's Mössbauer splittings were mostly 1.6 to 3 times too large."}, "notes": ["The gradients are for atoms at rest. Vzz is the tensor's principal value of largest size. A coupling is the size of eQVzz/h, for the isotope's tabulated quadrupole moment Q (Stone, IAEA, INDC(NDS)-0833, 2021, and for Bi arXiv:2503.19488). The gradients are calculated with harder PAW data than usual, which can change the gradients at elements other than Bi by about a tenth.", "Spin–orbit coupling is left out, which can move the gradients at and beside Bi. In our tests it moved some heavy elements' by next to nothing, and Bi's in Bi₂Se₃ by over half.", "The gradients are those of the magnetic state, whose order, uneven filling of the orbitals or slight distortion can give a site a gradient or an asymmetry that the structure's symmetry forbids. Where it makes a site's atoms differ, the largest is given. An NQR line leaves out the hyperfine field of that order, which would split it.", "The remaining notes are on the crystal's structure and ground state.", "In our tests on oxides, the gap in r²SCAN with a U missed measured ones by 0.5 eV on average, and was about as often too wide as too narrow.", "r²SCAN+U can choose the wrong magnetic order, or give one to a crystal that really has none."], "values": {"sites": {"Bi": {"Vzz_1e21_V_per_m2": -9.89, "asymmetry": 0.01, "Vzz_axis": "along c", "isotope": "209Bi", "quadrupole_coupling_size_MHz": 101, "highest_NQR_line_MHz": 16.8}, "Fe": {"Vzz_1e21_V_per_m2": -0.7, "asymmetry": 0.04}, "B": {"Vzz_1e21_V_per_m2": 3.16, "asymmetry": 0.0, "isotope": "11B", "quadrupole_coupling_size_MHz": 3.1, "highest_NQR_line_MHz": 1.55}, "O": {"Vzz_1e21_V_per_m2": -6.66, "asymmetry": 0.42, "isotope": "17O", "quadrupole_coupling_size_MHz": 4.12, "highest_NQR_line_MHz": 1.2}}}, "structure": {"cell": {"a": 4.875, "c": 15.823}, "sites": [["Bi", "3a", 0, 0, 0], ["Fe", "3b", 0, 0, 0.5], ["B", "6c", 0, 0, 0.2399], ["O", "18f", 0.0331, 0.4069, 0.9089]], "relaxed_in": "r²SCAN+U (U = 2.5 eV on Fe)", "starting_structure": "a calculated one, made by putting other elements into a structure from the Materials Project or the Crystallography Open Database and relaxing it with the learned potential PET-OMat"}, "ground_state": {"method": "r²SCAN+U", "program": "dft", "energy_above_hull_meV_per_atom": 11, "magnetic_order": "antiferromagnetic"}, "notes_on_the_results": {"notes": ["By Löwdin's projections, Bi's p orbital along the axis of Vzz holds 0.50 electrons, and the two across it 0.45 each on average. These counts move charge from anions to cations, so they compare only between sites with like neighbours, and to about 0.03 electron. In our tests an imbalance of under 0.2 electron followed the gradient poorly."]}, "run_times": {"this_property": ["r²SCAN+U single point with electric field gradients (20 atoms, 256 k-points, spin-polarised, 800 eV cutoff): 61 s on 16 vCPUs (AMD EPYC).", "r²SCAN+U single point (20 atoms, 256 k-points, spin-polarised): 41 s on 16 vCPUs (AMD EPYC).", "Together these used 27 vCPU-minutes."]}}